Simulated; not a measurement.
{"formula": "Ca2Rh3PdSb4", "space_group": "P-4m2", "property": "Bader charges", "method": {"name": "r²SCAN, with Bader's analysis of the density", "program": "our DFT code", "known_error": "In our tests on over 100 crystals, our DFT code's and VASP's mean charges of an element differed by 0.01 e in the median, and by about 0.3 e at most, in perchlorates, where our DFT code's match a calculation with all the electrons."}, "notes": ["Sites are numbered by element in the order of the structure's list, and are given only where an element's atoms differ by 0.05 e or more.", "A Bader charge is not an oxidation state: in a salt it's usually smaller, and in an alloy it also counts how the atoms share the space.", "Our own script averages the atoms' charges, and gives any maximum of the density on a bond between two like atoms of a non-metal or metalloid to those atoms.", "Electrons between the atoms, as in an electride, count as an atom's unless the density has a maximum there.", "The values leave out spin–orbit coupling."], "values": {"mean_charges_e": {"Ca": 1.45, "Rh": -0.85, "Pd": -0.59, "Sb": 0.06}, "charges_of_unlike_sites_e": {"Rh1": -0.68, "Rh2": -0.94, "Sb1": 0.14, "Sb2": 0.14, "Sb3": -0.02}, "mean_basin_volumes_Å3": {"Ca": 14.7, "Rh": 22.6, "Pd": 21.5, "Sb": 24.4}}, "structure": {"cell": {"a": 4.557, "c": 10.412}, "sites": [["Ca", "2g", 0, 0.5, 0.246], ["Rh", "1a", 0, 0, 0], ["Rh", "2g", 0, 0.5, 0.6224], ["Pd", "1b", 0.5, 0.5, 0], ["Sb", "1c", 0.5, 0.5, 0.5], ["Sb", "1d", 0, 0, 0.5], ["Sb", "2g", 0, 0.5, 0.8696]], "relaxed_in": "r²SCAN", "starting_structure": "a calculated one from the Alexandria database"}, "ground_state": {"method": "r²SCAN", "program": "our DFT code", "energy_above_hull_meV_per_atom": 62, "magnetic_order": "none"}, "run_times": {"this_property": ["Our DFT code, r²SCAN single point with Bader charges (10 atoms, 432 k-points): 28 s on 4 vCPUs (AMD EPYC)."]}}